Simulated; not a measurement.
{"formula": "WMoTeSe2S", "space_group": "P3m1", "property": "electric field gradients and quadrupole couplings", "method": {"name": "r²SCAN+rVV10", "program": "dft", "known_error": "In our tests on 74 crystals, 83 quadrupole couplings of various elements lay typically 10% from the measured ones, and within 25% four times in five, though small ones can be far off."}, "notes": ["The gradients are for atoms at rest. Vzz is the tensor's principal value of largest size. A coupling is the size of eQVzz/h, for the isotope's tabulated quadrupole moment Q (Stone, IAEA, INDC(NDS)-0833, 2021). A site's number counts its element's sites in the structure's order.", "Spin–orbit coupling is left out, which can move the gradients at and beside W and Te. In our tests it moved some heavy elements' by next to nothing, and Bi's in Bi₂Se₃ by over half.", "We haven't compared a gradient at W1 and W2 with measurement, so the known error doesn't cover it."], "caution": "The crystal's structure or ground state is in some doubt; see the notes after the results.", "structure": {"cell": {"a": 3.324, "c": 26.485}, "sites": [["W", "1a", 0, 0, 0], ["W", "1b", "1/3", "2/3", 0.2621], ["Mo", "1a", 0, 0, 0.5233], ["Mo", "1b", "1/3", "2/3", 0.7615], ["Te", "1a", 0, 0, 0.1907], ["Te", "1a", 0, 0, 0.3334], ["Se", "1b", "1/3", "2/3", 0.0626], ["Se", "1b", "1/3", "2/3", 0.4609], ["Se", "1b", "1/3", "2/3", 0.5856], ["Se", "1b", "1/3", "2/3", 0.9374], ["S", "1a", 0, 0, 0.7045], ["S", "1a", 0, 0, 0.8185]], "relaxed_in": "r²SCAN+rVV10", "starting_structure": "a calculated one from the Alexandria database"}, "values": {"sites": {"W1": {"Vzz_1e21_V_per_m2": -18.1, "asymmetry": 0.0}, "W2": {"Vzz_1e21_V_per_m2": -9.08, "asymmetry": 0.0}, "Mo1": {"Vzz_1e21_V_per_m2": -7.42, "asymmetry": 0.0, "isotope": "95Mo", "quadrupole_coupling_size_MHz": 3.95, "highest_NQR_line_MHz": 1.18}, "Mo2": {"Vzz_1e21_V_per_m2": -9.4, "asymmetry": 0.0, "isotope": "95Mo", "quadrupole_coupling_size_MHz": 5.0, "highest_NQR_line_MHz": 1.5}, "Te1": {"Vzz_1e21_V_per_m2": -14.4, "asymmetry": 0.0}, "Te2": {"Vzz_1e21_V_per_m2": -14.3, "asymmetry": 0.0}, "Se1": {"Vzz_1e21_V_per_m2": -8.53, "asymmetry": 0.0}, "Se2": {"Vzz_1e21_V_per_m2": -10.3, "asymmetry": 0.0}, "Se3": {"Vzz_1e21_V_per_m2": -10.8, "asymmetry": 0.0}, "Se4": {"Vzz_1e21_V_per_m2": -8.96, "asymmetry": 0.0}, "S1": {"Vzz_1e21_V_per_m2": -6.18, "asymmetry": 0.0, "Vzz_axis": "along c", "isotope": "33S", "quadrupole_coupling_size_MHz": 10.4, "highest_NQR_line_MHz": 5.18}, "S2": {"Vzz_1e21_V_per_m2": -6.2, "asymmetry": 0.0, "Vzz_axis": "along c", "isotope": "33S", "quadrupole_coupling_size_MHz": 10.4, "highest_NQR_line_MHz": 5.2}}}, "ground_state": {"method": "r²SCAN+rVV10", "program": "dft", "energy_above_hull_meV_per_atom": 80, "magnetic_order": "none"}, "notes_on_the_results": {"notes": ["By Löwdin's projections, S1's p orbital along the axis of Vzz holds 1.56 electrons, and the two across it 1.40 each on average; S2's p orbital along the axis of Vzz holds 1.56 electrons, and the two across it 1.40 each on average. These counts move charge from anions to cations, so they compare only between sites with like neighbours, and to about 0.03 electron. In our tests an imbalance of under 0.2 electron followed the gradient poorly.", "At W1, W2, Mo1, Mo2, Te1, Te2, Se1, Se2, Se3 and Se4, a coarser mesh of k-points may change the gradient by up to a quarter, or by 0.04 × 10²¹ V/m² where it is small.", "The remaining notes are on the crystal's structure and ground state.", "The crystal's relaxation moved far from the starting structure.", "Another structure of this formula, one from the Materials Project in space group P3m1 too but with its atoms arranged differently, lies 35 meV per atom below the crystal.", "The ground state's bands, in r²SCAN+rVV10, touch or overlap only slightly, and that functional can close a real gap.", "Spin–orbit coupling takes the ground state's density of states at the Fermi level from 0.05 to 0.08 per eV per atom."]}, "run_times": {"this_property": ["r²SCAN+rVV10 single point with electric field gradients, 2 runs (12 atoms): 25 s (441 k-points) and 38 s (900 k-points) on 16 vCPUs (AMD EPYC).", "r²SCAN+rVV10 single point (12 atoms, 441 k-points): 30 s on 16 vCPUs (AMD EPYC).", "Together these used 25 vCPU-minutes."]}}